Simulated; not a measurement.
{"formula": "MgZn2BeO4", "space_group": "I-42m", "property": "infrared spectrum", "method": {"name": "r²SCAN, from the harmonic vibrations at Γ and the Born charges", "program": "dft", "known_error": "In our tests of r²SCAN on 200 measured infrared and Raman lines of 41 crystals, half of the frequencies were within 1.6% and nine in ten within 7%, soft ones worst, but no intensity was compared with a measurement."}, "notes": ["By symmetry, the optical modes are 2A1 + 2B1, seen in Raman spectra alone; 4B2 + 6E, seen in both Raman and infrared spectra; and A2, seen in neither.", "Only a few kinds of bond are examined in naming a mode's motion, so it may also stretch others.", "The lines are at their harmonic, transverse frequencies. Stability away from Γ wasn't calculated. Intensities are areas, averaged over directions and for a mole of the formula as it's written. A relative one has the largest as 100, and is null where symmetry forbids the line. Brackets give the direction of the field that is absorbed. Only the main shares of the kinetic energy are given.", "The remaining notes are on the crystal's structure and ground state.", "The gap in r²SCAN is typically 20 to 30% too narrow, by our tests."], "caution": "Some of these results are doubtful; see the notes after them.", "values": {"infrared_active_lines": 10, "strongest_line_cm-1": 655, "its_intensity_km_per_mol": 1540, "total_intensity_km_per_mol": 4841, "highest_polar_longitudinal_frequency_cm-1": 805, "lines": [{"frequency_cm-1": 171, "symmetry": "B1", "relative_intensity": null, "raman_active": true, "kinetic_energy": "Zn 95%"}, {"frequency_cm-1": 193, "symmetry": "E (⊥ c)", "relative_intensity": 0, "raman_active": true, "kinetic_energy": "Zn 64%, O 19%, Mg 17%"}, {"frequency_cm-1": 216, "symmetry": "E (⊥ c)", "relative_intensity": 4, "raman_active": true, "kinetic_energy": "Zn 61%, O 19%, Mg 16%"}, {"frequency_cm-1": 320, "symmetry": "B2 (∥ c)", "relative_intensity": 0, "raman_active": true, "kinetic_energy": "Mg 72%, Zn 15%"}, {"frequency_cm-1": 385, "symmetry": "B2 (∥ c)", "relative_intensity": 47, "raman_active": true, "kinetic_energy": "O 63%, Zn 27%", "motion": "shifts BeO₄ groups"}, {"frequency_cm-1": 413, "symmetry": "E (⊥ c)", "relative_intensity": 82, "raman_active": true, "kinetic_energy": "O 67%, Mg 18%", "motion": "stretches Zn–O"}, {"frequency_cm-1": 507, "symmetry": "E (⊥ c)", "relative_intensity": 16, "raman_active": true, "kinetic_energy": "O 65%, Mg 32%", "motion": "stretches Mg–O"}, {"frequency_cm-1": 524, "symmetry": "E (⊥ c)", "relative_intensity": 0, "raman_active": true, "kinetic_energy": "O 89%", "motion": "bends BeO₄ groups"}, {"frequency_cm-1": 525, "symmetry": "A1", "relative_intensity": null, "raman_active": true, "kinetic_energy": "O 100%", "motion": "bends BeO₄ groups"}, {"frequency_cm-1": 532, "symmetry": "A2", "relative_intensity": null, "raman_active": false, "kinetic_energy": "O 100%", "motion": "turns BeO₄ groups"}, {"frequency_cm-1": 547, "symmetry": "B2 (∥ c)", "relative_intensity": 1, "raman_active": true, "kinetic_energy": "O 88%", "motion": "bends BeO₄ groups"}, {"frequency_cm-1": 564, "symmetry": "B1", "relative_intensity": null, "raman_active": true, "kinetic_energy": "O 95%", "motion": "bends BeO₄ groups"}, {"frequency_cm-1": 606, "symmetry": "A1", "relative_intensity": null, "raman_active": true, "kinetic_energy": "O 100%", "motion": "stretches Be–O symmetrically"}, {"frequency_cm-1": 649, "symmetry": "B2 (∥ c)", "relative_intensity": 62, "raman_active": true, "kinetic_energy": "Be 88%", "motion": "stretches Be–O antisymmetrically"}, {"frequency_cm-1": 655, "symmetry": "E (⊥ c)", "relative_intensity": 100, "raman_active": true, "kinetic_energy": "Be 86%", "motion": "stretches Be–O antisymmetrically"}]}, "structure": {"cell": {"a": 4.387, "c": 8.591}, "sites": [["Mg", "2a", 0, 0, 0], ["Zn", "4d", 0, 0.5, 0.25], ["Be", "2b", 0, 0, 0.5], ["O", "8i", 0.2212, 0.2212, 0.3888]], "relaxed_in": "r²SCAN", "starting_structure": "a calculated one from the Alexandria database"}, "ground_state": {"method": "r²SCAN", "program": "dft", "energy_above_hull_meV_per_atom": 76, "magnetic_order": "none"}, "notes_on_the_results": {"notes": ["The second strongest line, at 413 cm⁻¹, is 82% as strong as the strongest, so a small error could make them change places.", "The Born charges, as means over directions and each element's atoms, are 1.99 for Mg, 1.97 for Zn, 1.90 for Be and −1.96 for O."]}, "run_times": {"this_property": ["r²SCAN DFPT Γ-point phonons, permittivity and Born charges with their ground state (8 atoms, 200 k-points, further k-points of its own for the field's response): 15 s on 16 vCPUs (AMD EPYC)."]}}